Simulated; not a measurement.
{"formula": "CeCr2Al20", "space_group": "Fd-3m", "property": "surface energy and work function", "of": {"face": "(1 0 0)", "terminations": ["4 Al, with Al at 0.69 Å beneath it as cut", "2 Al, with CeAl4 at 0.70 Å beneath it as cut"]}, "method": {"name": "r²SCAN on a slab", "program": "dft", "known_error": "In our r²SCAN tests on four faces of Fe and Ni, work functions were 0.25 to 1.0 eV too low, and Fe's mean surface energy matched measurement; other magnets' are untested."}, "notes": ["The slab was started in the crystal's magnetic order, and no other was tried at the face.", "Its f electrons can settle in other orbitals than the crystal's, which isn't checked directly. In our tests that moved a metal's surface energy by about 0.1 J/m², and made an oxide's far too high.", "The surface stress is rough: in our test on one face of a metal, it went from 0.8 to 1.9 N/m with the mesh and the thickness.", "The moments are sizes, for each element's outermost atoms, however deep those lie. Each is within a sphere whose radius is about 0.4 of its atom's shortest bond, so a change in that bond at the face changes the value by that alone.", "The slab's two sides differ, so its energy and stress are their means, and any pair of numbers is in the order of the terminations.", "The slab is bare and stoichiometric. A learned potential (PET-OMat) chose its cut and starting positions, from which r²SCAN relaxed it, with its middle held. A reconstruction may have been missed, and no other thickness was tried.", "The remaining notes are on the crystal's structure and ground state.", "r²SCAN leaves the 4f electron of trivalent Ce at the Fermi level, which can make an insulator a metal. A partly filled 4f shell has several states in r²SCAN, and a calculation can end in one that is up to 0.1 eV per atom above the lowest.", "r²SCAN can give a metal moments that are too large, or that the real one lacks, and can choose the wrong order."], "caution": "Some of these results are doubtful; see the notes after them.", "structure": {"origin_choice": 2, "cell": {"a": 14.375}, "sites": [["Ce", "8a", 0.125, 0.125, 0.125], ["Cr", "16d", 0.5, 0.5, 0.5], ["Al", "16c", 0, 0, 0], ["Al", "48f", 0.4894, 0.125, 0.125], ["Al", "96g", 0.0584, 0.0584, 0.3263]], "relaxed_in": "r²SCAN", "starting_structure": "a measured one from the Crystallography Open Database", "slab": {"atoms": 92, "thickness_A": 14.4, "surface_cell": {"a": 10.16, "b": 10.16, "gamma": 90.0}}}, "values": {"mean_surface_energy_J_per_m2": 1.18, "work_function_eV": [4.34, 3.95], "mean_tensile_surface_stress_averaged_over_directions_N_per_m": 2.3, "outer_atoms_move_out_from_slab_middle_A": [{"Al": 0.0}, {"Al": 0.02}], "moment_within_spheres_of_topmost_atoms_μB": [{"Cr": 2.42}, {"Cr": 1.67}], "their_moment_within_spheres_in_the_crystal_μB": [{"Cr": 1.78}, {"Cr": 1.78}]}, "ground_state": {"method": "r²SCAN", "program": "dft", "energy_above_hull_meV_per_atom": 0, "magnetic_order": "ferromagnetic"}, "notes_on_the_results": {"notes": ["Those differ slightly, which adds to the error of any difference between the runs, and can by itself fail a check.", "The cut breaks 36.8 Al–Al (2.71 to 3.08 Å), 9.7 Ce–Al (3.11 to 3.19 Å) and 5.8 Cr–Al (2.55 to 2.76 Å) bonds per nm², for the two new faces together.", "Another cut of this face, which the learned potential puts about as low or lower, wasn't calculated to the end or failed a check."]}, "run_times": {"this_property": ["The learned potential PET-OMat, first guess at the structure, which DFT may not use (46 atoms): 9 s on 4 vCPUs (Intel Xeon).", "The learned potential PET-OMat, screening and relaxations of candidate slabs, 4 runs: from 56 s (at most 96 atoms, 1 face) to 4.2 min (at most 200 atoms, 4 faces) on 16 vCPUs, summing to 7.9 min.", "r²SCAN relaxation in a fixed cell, 4 runs (92 atoms, spin-polarised, cell with vacuum): from 3.0 min (16 k-points, 5 steps) to 6.8 min (12 k-points, 6 steps) on 16 vCPUs, summing to 17 min.", "r²SCAN single point, 7 runs (spin-polarised): from 1.9 min (46 atoms, 288 k-points) to 9.6 min (46 atoms, 312 k-points) on 16 vCPUs, summing to 38 min.", "r²SCAN relaxation in a fixed cell, 2 runs (92 atoms, 16 k-points, spin-polarised, cell with vacuum, 5 steps): 22 to 82 min each on 16 vCPUs (Intel Xeon).", "r²SCAN single point, with its SCF unconverged (92 atoms, 36 k-points, spin-polarised, cell with vacuum): 64 min on 16 vCPUs (Intel Xeon).", "r²SCAN single point (92 atoms, 36 k-points, spin-polarised, cell with vacuum): 55 min on 32 vCPUs (Intel Xeon).", "r²SCAN single point (92 atoms, 36 k-points, spin-polarised, cell with vacuum): 83 min on 16 vCPUs (AMD EPYC).", "Together these used 113 vCPU-hours.", "These runs were for 6 cuts of its faces together."]}}